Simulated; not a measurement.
{"material": "amorphous Ta₆₉Si₃₁ oxide", "nominal_atomic_percent": {"O": 70.1, "Si": 9.27, "Ta": 20.63}, "how_its_cells_were_made": "The learned potential PET-MAD-S 1.6 cooled 6 melts of about 97 atoms (starting temperature 4200 to 4500 K) at 92 to 99 K/ps, with its pressure corrected to DFT's, to 45% of their starting temperature, and then to 300 K in a few ps. VASP, in r²SCAN+rVV10 without spin, then relaxed each glass's atoms and volume at 0 K. Springs kept the hot anions from pairing. So fast a quench leaves more disorder than a real glass has, and the composition may really crystallise or unmix.", "cell": "Number 4 of 6. One cell's values scatter about the glass's.", "atoms_in_the_cell": {"O": 68, "Si": 9, "Ta": 20}, "structure": {"method": "A learned potential's quench, last relaxed in r²SCAN+rVV10 by our DFT code.", "cubic_cell_side_angstrom": 11.174, "positions_angstrom": {"O": [[3.82, 2.14, 5.45], [2.03, 5.41, 0.26], [7.49, 10.82, 7.58], [2.95, 4.48, 5.03], [3.8, 5.46, 2.63], [0.2, 7.71, 9.16], [9.91, 2.21, 3.82], [9.07, 10.9, 2.68], [5.7, 1.05, 9.63], [8.13, 4.17, 3.56], [2.05, 3.34, 2.05], [5.73, 6.93, 9.17], [4.72, 7.8, 3.74], [10.64, 10.28, 10.73], [4.29, 2.8, 0.62], [9.1, 0.66, 8.95], [4.61, 7.91, 1.07], [7.38, 6.99, 11.14], [9.74, 6.39, 7.43], [0.47, 4.93, 6.45], [3.03, 6.53, 6.33], [6.51, 9.49, 9.9], [10.57, 1.66, 1.23], [3.24, 7.57, 9.76], [9.57, 5.34, 10.3], [3.99, 0.66, 3.46], [0.39, 1.57, 9.76], [9.77, 3.88, 8.2], [0.55, 7.93, 6.59], [9.62, 9.02, 7.67], [7.55, 2.02, 1.75], [9.11, 5.94, 1.68], [2.94, 9.08, 5.74], [10.84, 4.42, 3.59], [8.16, 0.14, 0.04], [2.73, 0.01, 7.3], [5.6, 0.42, 0.99], [1.42, 10.53, 4.4], [2.63, 0.66, 1.0], [10.94, 4.18, 0.97], [6.37, 9.53, 2.28], [0.85, 1.24, 3.2], [1.81, 5.53, 8.72], [10.61, 9.2, 4.42], [5.0, 10.76, 5.9], [6.92, 7.14, 2.46], [7.33, 4.42, 9.35], [0.08, 0.23, 7.55], [1.78, 2.88, 7.44], [4.16, 4.21, 7.38], [6.62, 4.67, 1.0], [1.88, 7.26, 3.94], [6.27, 2.46, 5.9], [3.92, 9.89, 10.79], [9.03, 2.73, 10.46], [4.52, 5.18, 10.84], [9.55, 0.18, 5.47], [11.16, 6.88, 0.4], [1.79, 8.45, 0.37], [5.3, 5.5, 5.05], [9.16, 8.47, 1.27], [4.47, 9.27, 7.86], [9.26, 4.23, 5.77], [3.03, 1.34, 9.56], [5.37, 3.1, 3.55], [3.08, 9.53, 2.3], [6.74, 0.58, 3.7], [0.37, 10.02, 2.13]], "Si": [[3.73, 10.11, 6.67], [10.61, 7.73, 7.73], [8.92, 4.05, 9.56], [9.52, 3.73, 4.27], [10.22, 5.55, 0.59], [8.13, 7.19, 1.39], [10.13, 4.87, 6.97], [5.61, 8.11, 2.44], [3.31, 8.94, 0.83]], "Ta": [[5.33, 1.1, 4.86], [1.22, 8.64, 4.98], [2.32, 4.85, 6.95], [10.52, 11.07, 3.83], [3.66, 6.34, 4.49], [1.61, 6.75, 10.12], [4.88, 8.56, 9.48], [4.84, 3.74, 5.71], [3.37, 4.46, 1.16], [6.29, 5.57, 10.44], [7.19, 11.17, 9.45], [6.81, 3.52, 2.45], [0.23, 2.99, 2.41], [2.41, 0.08, 2.8], [1.64, 1.28, 8.26], [10.04, 1.1, 10.72], [10.97, 8.96, 0.76], [4.17, 1.08, 11.08], [7.24, 0.04, 1.94], [9.47, 10.84, 7.29]]}}, "density": {"method": "The volume that VASP's r²SCAN+rVV10 gave after the learned potential's quench.", "known_error": "It was 4% from the measured density (root mean square) in 45 oxide glasses and dense films.", "g_per_cm3": 5.9}, "thermal_conductivity": {"method": "Calculated by the harmonic theory of Allen and Feldman, in r²SCAN+rVV10 without spin, by our plane-wave PAW DFT code. That relaxed the cell's atoms again at its volume, to 0.003 eV/Å, and found its force constants by perturbation theory, at 500 eV and Γ. They were interpolated to 4×4×4 wavevectors, with the long-ranged forces of the Born charges. A mode's diffusivity sums its couplings to the others by the heat flux, and we gave that sum's delta function a Gaussian's standard deviation of 1.2 meV, which is four spacings of the lower half of the modes. The modes have Bose–Einstein statistics, and the structure is frozen at every temperature. Anharmonicity, the long free paths of sound waves, any electrons' heat and a film's interfaces are left out.", "known_error": "It usually reads low, and it failed its check on films. For about 55 bulk oxide glasses at room temperature, it gave a median 0.8 of the measured value, and 0.65 to 1.1 for eight in ten. About a quarter of those were measured as diffusivities, which we multiplied by our own heat capacities. For 19 oxide and nitride films the median was 0.8 too, but that range was 0.5 to 1.6, and it predicted the changes between one laboratory's films no better than assuming none. In–Zn and In–Ga–Zn oxides read 0.45 to 0.75, and no oxide of Hf or Zr could be checked. Other temperatures are nearly unchecked, and the cold values can be much lower still, as Si₃N₄'s was at 100 K.", "at_300_k_w_per_m_k": 0.632, "along_x_y_and_z_at_300_k_w_per_m_k": [0.638, 0.644, 0.614], "by_temperature_w_per_m_k": {"100 K": 0.33, "150 K": 0.443, "200 K": 0.524, "250 K": 0.585, "300 K": 0.632, "400 K": 0.698, "500 K": 0.739, "600 K": 0.766}}, "dielectric_response": {"method": "Perturbation theory in r²SCAN+rVV10 by our DFT code, on a shifted 2×2×2 mesh, with the ions' part from the harmonic modes at Γ. One soft mode can dominate that part in a cell.", "known_error": "These weren't themselves checked against measurements. In 356 oxide cells both constants were a median 2% above those of a method in VASP, whose static constant erred by about 25% against measured oxides. That one was 1.6 to 1.8 times too high for five of nine films with much La or Zr, and only 0.4 to 0.6 of the four highest measured constants, those of Nb₂O₅, SrTa₂O₆, LaLuO₃ and a bismuth borate.", "electronic_dielectric_constant": 3.54, "static_dielectric_constant": 13.2, "mean_born_charges_e": {"O": -2.22, "Si": 3.76, "Ta": 5.84}}, "run_times": ["r²SCAN+rVV10 relaxation, perturbation theory with a field and Allen–Feldman sums in our DFT code (97 atoms): 492 s on 16 vCPUs (AMD EPYC)."]}